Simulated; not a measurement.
{"formula": "Ra2YbTaO6", "space_group": "Fm-3m", "property": "band gap", "method": {"name": "HSE06, without phonons or spin–orbit coupling", "program": "dft", "known_error": "We have no test on such magnets, and in our tests on 44 magnetic insulators of 3d metals HSE06 missed the measured gap by 0.7 eV on average."}, "notes": ["The least direct gap is taken within one spin.", "HSE06's band edges were sought on its k-mesh, at points where the ground state's bands lie at or near their edges, and where its own levels pointed to a narrower gap. So a place that symmetry doesn't fix is usually taken from those bands, and is only rough.", "Spin–orbit coupling, which is left out, splits a partly filled f shell, and may change this gap markedly.", "Coordinates of k are in the reciprocal axes of the conventional cell.", "The remaining notes are on the crystal's structure and ground state.", "Nearly all the compounds of Ra from which the hull is built are copies of like elements' compounds, so a missing competing phase is likelier than usual.", "r²SCAN binds trivalent Yb too weakly, by about 0.6 eV for each Yb atom beyond its usual error, and divalent YbCl₂ by 0.4, in our tests against measurement. It also puts Yb's filled 4f levels too high, which narrows the gap of a compound of divalent Yb or closes it.", "r²SCAN can choose the wrong magnetic order, or give one to a crystal that really has none."], "caution": "The crystal's structure or ground state is in some doubt; see the notes after the results.", "structure": {"cell": {"a": 8.484}, "sites": [["Ra", "8c", 0.25, 0.25, 0.25], ["Yb", "4a", 0, 0, 0], ["Ta", "4b", 0.5, 0.5, 0.5], ["O", "24e", 0.2635, 0, 0]], "relaxed_in": "r²SCAN", "starting_structure": "a guess, made by putting other elements into another crystal's structure, with its cell estimated from like compounds, by learned potentials and a fit to DFT's volumes"}, "values": {"band_gap_eV": 4.65, "gap_type": "indirect", "valence_top_at": "Γ", "conduction_bottom_at": "L", "least_direct_gap_eV": 4.76, "least_direct_gap_at": "near k = (0.26, 0.04, 0.04)", "band_gap_with_spin_orbit_eV": null}, "ground_state": {"method": "r²SCAN", "program": "dft", "energy_above_hull_meV_per_atom": 0, "band_gap_eV": 0.8, "band_gap_with_spin_orbit_eV": 0.64, "magnetic_order": "ferromagnetic", "kind_of_order_is_decided_in_this_method": false}, "notes_on_the_results": {"notes": ["Both edges belong to the minority spin.", "HSE06 with spin–orbit coupling isn't set up here for magnets. The change that the coupling makes in r²SCAN would leave a gap of 4.49 eV, but what it does to this partly filled shell there needn't hold in HSE06.", "The remaining notes are on the crystal's structure and ground state.", "The magnetic order is undecided, since the lowest states are too close to rank with confidence."]}, "run_times": {"this_property": ["HSE06 single point with band energies (10 atoms, 4×4×4 k-mesh, bands at 3 k-points, spin-polarised): 3.3 min on 16 vCPUs (Intel Xeon)."]}}